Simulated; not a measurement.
{"formula": "Cs3NaBe2H8", "space_group": "P-3m1", "property": "relaxed structure and formation energy", "method": {"name": "r²SCAN", "program": "dft", "known_error": "On compounds other than oxides and halides in our tests, it missed measured formation enthalpies by 0.06 eV per atom and volumes by 1.6% on average. Its competing phases and elements may have used any of our builds. Put on one zero, their energies agreed within 0.13 meV per atom in nine of ten, but about one magnetic run in fifty ended in another state."}, "notes": ["A learned potential took the relaxation's first steps, and DFT finished it. No distortion of lower symmetry was looked for, except any that an order of spins or orbitals brings, so the crystal may be unstable against one.", "The hull is built from a list of measured and predicted phases of these elements, in the same method. Most of those were relaxed by a learned potential and then loosely by DFT, which in a few left the potential's cell as it was.", "The formation energy leaves out zero-point energy, which matters with so much hydrogen.", "A label such as Cs1 counts that element's sites, in the structure's order.", "The formation energy is relative to bcc Cs, bcc Na, hcp Be and H₂ molecules.", "Our list of phases has no other structure of this formula, so none was compared.", "The gap in r²SCAN is typically 20 to 30% too narrow, by our tests."], "structure": {"cell": {"a": 5.884, "c": 7.988}, "sites": [["Cs", "1a", 0, 0, 0], ["Cs", "2d", "1/3", "2/3", 0.2899], ["Na", "1b", 0, 0, 0.5], ["Be", "2d", "1/3", "2/3", 0.7242], ["H", "2d", "1/3", "2/3", 0.9059], ["H", "6i", 0.1972, 0.8028, 0.6611]], "relaxed_in": "r²SCAN", "before_relaxation": {"source": "a calculated one, made by putting other elements into a structure from the Materials Project or the Crystallography Open Database and relaxing it with the learned potential PET-OMat", "space_group": "P-3m1", "cell": {"a": 5.921, "c": 7.942}, "sites": [["Cs", "1a", 0, 0, 0], ["Cs", "2d", "1/3", "2/3", 0.2921], ["Na", "1b", 0, 0, 0.5], ["Be", "2d", "1/3", "2/3", 0.7276], ["H", "2d", "1/3", "2/3", 0.9102], ["H", "6i", 0.1972, 0.8028, 0.6635]]}}, "values": {"formation_energy_eV_per_atom": -0.344, "energy_above_hull_meV_per_atom": 19, "cohesive_energy_eV_per_atom": 2.44, "band_gap_eV": 4.73, "gap_is_direct": false, "least_direct_gap_eV": 4.82, "density_g_per_cm3": 3.1, "volume_Å3_per_atom": 17.11, "magnetic_order": "none", "dimensions_of_bonding": 3, "is_polar": false, "nearest_neighbours_Å": {"Be–H": 1.45, "Na–H": 2.39, "Cs–H": 2.98}, "neighbours": {"Cs1": "12 H (6 at 3.37 and 6 at 3.48 Å)", "Cs2": "10 H (6 at 2.98, 1 at 3.07 and 3 at 3.27 Å)", "Na": "6 H at 2.39 Å [NaH₆ octahedron, angles 86 to 94°]", "Be": "4 H (1 at 1.45 and 3 at 1.48 Å) [BeH₄ tetrahedron]", "H1": "1 Be at 1.45 Å and 4 Cs (1 at 3.07 and 3 at 3.48 Å)", "H2": "1 Be at 1.48 Å, 1 Na at 2.39 Å and 4 Cs (2 at 2.98, 1 at 3.27 and 1 at 3.37 Å)"}, "shortest_distances_of_other_pairs_Å": {"Cs–Be": 3.4, "Cs–Na": 3.79, "Na–Be": 3.84}, "lowest_mixture_of_other_formulas": [{"formula": "Cs2BeH4", "space_group": "Pnma", "share_of_atoms": 0.5, "formation_energy_eV_per_atom": -0.38, "structure_is_by_analogy": true}, {"formula": "CsNaBeH4", "space_group": "P2_1/m", "share_of_atoms": 0.5, "formation_energy_eV_per_atom": -0.347, "structure_is_from": "Alexandria"}], "energy_above_that_mixture_meV_per_atom": 19}, "notes_on_the_results": {"notes": ["Through its 6 H, Na shares corners with 6 Be. Through its 4 H, Be shares corners with 3 Na. That count leaves out Cs.", "No moments survive from a start with parallel spins.", "The band gap is indirect, from Γ to K. The least direct gap lies at K."]}, "run_times": {"relaxation_and_ground_state": ["The learned potential PET-MAD, first guess at the structure, which DFT may not use (14 atoms): 13 s on 4 vCPUs (Intel Xeon).", "r²SCAN single point, 2 runs (14 atoms): 11 s (48 k-points, spin-polarised) and 12 s (240 k-points) on 4 vCPUs (Intel Xeon).", "r²SCAN relaxation (14 atoms, 48 k-points, 5 steps): 10 s on 4 vCPUs (Intel Xeon).", "r²SCAN single point with band energies, 2 runs (14 atoms, 48 k-points): 8 s (bands at 7 k-points) and 12 s (bands at 39 k-points) on 4 vCPUs (Intel Xeon).", "Together these used 4.4 vCPU-minutes."]}}